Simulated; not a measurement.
{"material": "amorphous Sc₂O₃", "defect": "C in place of O", "method": "These results are calculated by density functional theory, in the hybrid HSE06 unless a key names another functional. The film is modelled by 6 periodic cells, with no surface, which were chosen from 11 for a low energy and a wide gap. First the learned potential PET-MAD-S 1.6 quenched them from the melt at about 300 K/ps, with springs to keep hot anions from pairing. r²SCAN then aged each by keeping whichever of over 100 local disturbances lowered it, and r²SCAN+rVV10 relaxed it to zero stress. Plain r²SCAN then relaxed its atoms once more. Each site is a random O atom of a cell. The film only relaxes about the defect, and isn't melted or annealed with it, so an impurity that was there during growth may be bonded otherwise. Our plane-wave PAW DFT code relaxed each charge at fixed volume and spin, first in r²SCAN (500 eV) from distorted starts and from the neighbouring charges' structures, and then in HSE06 (450 eV) from the best of those, at Γ. Spin–orbit coupling and zero-point motion are left out. Charged cells have Kumagai and Oba's correction, and vertical levels that of Gake et al., both in our own code, with the film's dielectric constants from perturbation theory in r²SCAN, at Γ in one to three of its cells.", "known_error": "In our tests, mostly on vacancies, H and main-group guests in oxides and nitrides, a site's thermodynamic level in HSE06 moved by 0.05 eV in VASP at the same structures (root mean square), by 0.2 in a cell four times as large, and by 0.2 with 60% more starts, which moved a mean of six sites by 0.1. Most hardly moved, and a few by 1 eV or more. Those starts moved HSE06's vertical levels by 0.4 eV, and formation energies in both HSE06 and r²SCAN by 0.2, apart from two sites in Si₃N₄. Where we compared them, HSE06's gaps of such cells lay from about 1.5 eV under measured ones (SiO₂ and AlN) to about 1 over (Nb₂O₅), so whether a level near an edge is in a real film's gap isn't settled.", "check_against_measurements": "In HSE06, eleven vertical levels in amorphous oxides were 0.9 eV from measured absorption, photoemission and detrapping energies (root mean square), which misses our bar of 0.6, though an absorption also has the attraction that these leave out. The error in a change was 1.2 eV, against 2.1 for predicting none. HSE06's thermodynamic levels in two silicate glasses failed against redox potentials in melts: under 80% of pairs were in order, and changes were worse than predicting none. A melt compensates each charge and these cells don't, and the errors follow the defect's charge, by about 1 eV for each unit.", "definitions": "A level is the Fermi level at which two relaxed charges are equal in energy, whatever barrier lies between them. A vertical level keeps the atoms of its first charge, and has no attraction between electron and hole. Each method's edges are its own highest filled and lowest empty levels of the same cell with nothing added. They can be tail states, and they and the film's own traps can lie on the miscoordinated atoms that a fast quench leaves. U is the level at which a charge gains an electron less that at which it loses one. It is given only at sites where every carrier is on or beside the defect, so its mean needn't be the difference of the mean levels. A carrier counts as spread if under about half of it lies in a sphere of 15 atoms' volume. So small a cell can't hold a shallow, hydrogen-like state. A state with no unpaired electron is spin-restricted. Each method has its own state of each charge, which is the lowest that it found, except that one with a spread carrier has to be 0.7 eV lower to count, and one with a carrier trapped elsewhere 0.5 eV. Charges that weren't tried can be lower, as the film itself can trap further carriers. A bond is any contact within 0.45 Å of the covalent radii's sum that no third atom bridges at over 80°. Formation energies have the Fermi level at the method's own valence edge, and exchange atoms with graphite and O₂ molecules. They leave out what the glass itself gained, where undoing the defect shows a gain. An atom's spin or share is that in its Voronoi cell.", "charges_tried": ["+2", "+1", "0", "−1", "−2"], "site": "3 of 6", "place_angstrom": [7.71, 6.17, 3.17], "bonds_of_the_O_that_was_there_in_r2scan": "Sc at 2.06, Sc at 2.07, Sc at 2.08, Sc at 2.10 Å", "the_host_cells_atoms_by_number_of_bonds_in_r2scan": {"O": {"3": 7, "4": 50, "5": 6}, "Sc": {"5": 7, "6": 29, "7": 6}}, "structure_before_relaxing_made_from_the_r2scan_host": {"lattice_angstrom": [[10.972, 0.239, -0.041], [0.236, 10.695, 0.01], [-0.048, 0.009, 10.808]], "positions_angstrom": {"O1": [4.18, 3.76, 8.28], "O2": [5.96, 6.38, 5.42], "O3": [0.23, 6.99, 4.33], "O4": [0.62, 2.57, 6.99], "O5": [9.85, 4.39, 8.11], "O6": [0.27, 7.98, 7.55], "O7": [0.22, 4.17, 4.36], "O8": [1.71, 3.65, 9.35], "O9": [9.76, 1.34, 1.84], "O10": [8.09, -0.69, 7.94], "O11": [7.61, 0.47, 4.57], "O12": [7.88, 9.4, 2.67], "O13": [1.5, 1.31, 2.19], "O14": [1.94, 10.64, 6.9], "O15": [4.22, 0.92, 4.02], "O16": [9.3, 4.05, 2.15], "O17": [-0.25, 9.26, 2.39], "O18": [7.07, 4.14, 0.46], "O19": [6.58, 1.28, 6.84], "O20": [6.93, 5.18, 7.94], "O21": [2.82, 6.62, 3.83], "O22": [0.93, 1.33, 10.35], "O23": [1.37, 5.54, 7.01], "O24": [4.03, 7.01, 0.28], "O25": [11.72, 9.63, -0.66], "O26": [4.0, 6.42, 8.24], "O27": [6.54, 8.11, 7.61], "O28": [1.69, 6.77, 1.56], "O29": [8.19, 8.28, 5.46], "O30": [10.54, 9.99, 5.22], "O31": [5.22, 7.27, 2.76], "O32": [5.82, 3.65, 5.78], "O33": [2.28, 9.43, 1.46], "O34": [6.67, 1.41, 1.3], "O35": [9.64, 6.09, 6.08], "O36": [5.17, 10.01, 1.73], "O37": [3.79, 4.3, 0.58], "O38": [10.69, 11.37, 8.3], "O39": [10.3, 1.82, 4.45], "O40": [3.21, 4.38, 5.56], "O41": [4.7, 4.45, 3.07], "O42": [3.5, 8.24, 6.4], "O43": [3.96, 1.74, 12.04], "O44": [5.71, 9.26, 9.97], "O45": [1.3, 6.37, 9.72], "O46": [8.92, 2.56, 9.82], "O47": [8.96, 7.36, 8.43], "O48": [3.56, 0.89, 9.41], "O49": [3.49, 1.9, 6.35], "O50": [9.5, 5.49, 10.38], "O51": [1.06, 3.85, 1.47], "O52": [8.34, 4.19, 4.85], "O53": [7.43, 7.45, 0.47], "O54": [6.28, 1.52, 9.4], "O55": [2.64, -1.31, 4.02], "O56": [9.92, 6.72, 1.88], "O57": [9.0, 9.52, 10.46], "O58": [2.86, 8.79, 9.02], "O59": [5.72, 9.3, 4.69], "O60": [5.0, 10.31, 7.2], "O61": [8.97, 2.26, 6.78], "O62": [6.28, 2.6, 3.51], "Sc63": [11.25, 5.75, 11.49], "Sc64": [3.24, 5.11, 9.64], "Sc65": [3.38, 10.79, 2.51], "Sc66": [5.12, 5.11, 7.04], "Sc67": [10.87, 2.71, 8.92], "Sc68": [2.15, 8.03, 10.79], "Sc69": [1.43, 8.18, 3.07], "Sc70": [5.54, 8.17, 0.94], "Sc71": [7.47, 2.34, 5.36], "Sc72": [6.38, 11.13, 3.12], "Sc73": [3.35, -0.17, 5.74], "Sc74": [2.03, 10.66, 8.92], "Sc75": [9.13, 8.59, 1.39], "Sc76": [4.24, 7.82, 4.6], "Sc77": [8.17, 4.42, 9.31], "Sc78": [-0.04, 2.64, 2.84], "Sc79": [10.2, 9.48, 8.8], "Sc80": [10.64, 6.22, 8.31], "Sc81": [-0.76, 7.9, 5.8], "Sc82": [5.21, 0.51, -0.06], "Sc83": [6.48, 4.84, 4.14], "Sc84": [7.56, 8.52, 9.39], "Sc85": [4.33, 2.88, 4.68], "Sc86": [2.22, 7.37, 7.64], "Sc87": [1.61, 5.48, 4.97], "Sc88": [9.98, 3.91, 6.11], "Sc89": [9.64, 5.66, 3.78], "Sc90": [8.02, 1.26, 8.33], "Sc91": [7.74, 6.69, 6.81], "Sc92": [9.41, 0.14, 3.63], "Sc93": [11.11, 11.64, 6.27], "Sc94": [8.35, 2.48, 0.98], "Sc95": [6.69, -0.76, 6.32], "Sc96": [8.23, 5.66, 1.2], "Sc97": [5.38, 3.2, 1.54], "Sc98": [2.4, 3.46, 7.21], "Sc99": [3.68, 5.93, 2.04], "Sc100": [4.72, 8.59, 8.21], "Sc101": [2.25, 2.61, 11.27], "Sc102": [7.01, 8.0, 3.85], "Sc103": [4.85, 1.64, 7.94], "Sc104": [0.61, 10.67, 1.03], "C105": [7.71, 6.17, 3.17]}}, "gap_in_hse06_ev": 5.31, "gap_in_r2scan_ev": 3.99, "levels": [{"charges": "+2/+1", "above_valence_edge_in_hse06_ev": 3.04, "below_conduction_edge_in_hse06_ev": 2.27, "above_valence_edge_in_r2scan_ev": 1.99}, {"charges": "+1/0", "above_valence_edge_in_hse06_ev": 3.1, "below_conduction_edge_in_hse06_ev": 2.21, "above_valence_edge_in_r2scan_ev": 2.35}, {"charges": "0/−1", "above_valence_edge_in_hse06_ev": 3.46, "below_conduction_edge_in_hse06_ev": 1.85, "above_valence_edge_in_r2scan_ev": 2.49}, {"charges": "−1/−2", "above_valence_edge_in_hse06_ev": 3.15, "below_conduction_edge_in_hse06_ev": 2.16, "above_valence_edge_in_r2scan_ev": 2.31}, {"charges": "0/−2", "above_valence_edge_in_hse06_ev": 3.31, "below_conduction_edge_in_hse06_ev": 2.0, "above_valence_edge_in_r2scan_ev": 2.4}], "vertical_levels": [{"from_charge": "+1", "to_charge": "+2", "above_valence_edge_in_hse06_ev": 1.47, "below_conduction_edge_in_hse06_ev": 3.84}, {"from_charge": "+1", "to_charge": "0", "above_valence_edge_in_hse06_ev": 4.14, "below_conduction_edge_in_hse06_ev": 1.17}, {"from_charge": "0", "to_charge": "+1", "above_valence_edge_in_hse06_ev": 1.76, "below_conduction_edge_in_hse06_ev": 3.55}, {"from_charge": "−1", "to_charge": "0", "above_valence_edge_in_hse06_ev": 1.58, "below_conduction_edge_in_hse06_ev": 3.73}, {"from_charge": "−1", "to_charge": "−2", "above_valence_edge_in_hse06_ev": 4.07, "below_conduction_edge_in_hse06_ev": 1.24}, {"from_charge": "−2", "to_charge": "−1", "above_valence_edge_in_hse06_ev": 2.23, "below_conduction_edge_in_hse06_ev": 3.08}], "u_by_charge_in_hse06_ev": {"+1": 0.06, "0": 0.36, "−1": -0.31}, "states_in_hse06": [{"charge": "+2", "unpaired_electrons": 0, "carriers": "on or beside the defect", "lowest_of_the_charges_tried_at_fermi_levels": "below 3.04 eV", "formation_energy_in_r2scan_ev": 4.4, "correction_included_in_hse06_ev": 0.3, "bonds_of_the_added_C": "O at 1.41, O at 1.42, Sc at 2.21 Å", "new_bonds_between_anions": ["O31–C105 at 1.41 Å", "O41–C105 at 1.41 Å"], "other_minima": [{"uncorrected_energy_over_this_in_hse06_ev": 0.21, "unpaired_electrons": 0}], "unpaired_electrons_tried_in_either_method": [0, 2], "starts": {"HSE06": 2, "r²SCAN": 14}, "largest_force_ev_per_angstrom": 0.031, "relaxed_positions_of_atoms_that_moved_over_0.15_angstrom": {"O2": [5.71, 6.31, 5.44], "O5": [9.97, 4.4, 8.24], "O7": [0.01, 4.29, 4.35], "O11": [7.52, 0.69, 4.49], "O12": [7.95, 9.58, 2.67], "O15": [4.25, 0.72, 4.06], "O16": [9.52, 4.08, 1.92], "O21": [2.84, 6.54, 3.65], "O23": [1.69, 5.47, 6.87], "O24": [3.76, 6.87, 0.43], "O28": [1.25, 6.76, 1.48], "O29": [8.44, 7.62, 5.05], "O30": [10.25, 10.04, 5.33], "O31": [5.41, 7.4, 2.79], "O35": [9.85, 6.05, 6.32], "O37": [3.78, 4.13, 0.44], "O40": [2.82, 3.89, 5.01], "O41": [5.1, 5.15, 2.54], "O45": [1.47, 6.36, 9.46], "O49": [3.46, 1.77, 6.44], "O50": [9.47, 5.69, 10.44], "O51": [1.39, 4.03, 1.65], "O52": [8.2, 4.44, 4.84], "O53": [7.45, 7.63, 0.39], "O56": [9.36, 6.79, 2.23], "O59": [5.87, 9.18, 4.74], "O61": [8.87, 2.39, 6.78], "O62": [5.9, 2.84, 3.42], "Sc63": [10.77, 5.53, 11.95], "Sc64": [3.16, 5.03, 9.53], "Sc66": [5.26, 5.13, 7.17], "Sc68": [2.01, 7.95, 10.73], "Sc70": [5.42, 8.0, 0.8], "Sc73": [3.25, -0.31, 5.78], "Sc83": [6.28, 4.8, 4.22], "Sc85": [4.25, 2.59, 4.78], "Sc89": [9.51, 5.9, 4.1], "Sc95": [6.57, -0.64, 6.37], "Sc96": [7.86, 5.82, 1.18], "Sc98": [2.37, 3.42, 7.06], "Sc99": [3.01, 5.57, 1.81], "Sc102": [7.1, 8.1, 3.72], "C105": [6.0, 6.2, 2.31]}}, {"charge": "+1", "unpaired_electrons": 1, "carriers": "on or beside the defect", "lowest_of_the_charges_tried_at_fermi_levels": "above 3.04 eV and below 3.10 eV", "formation_energy_in_r2scan_ev": 6.39, "correction_included_in_hse06_ev": 0.07, "bonds_of_the_added_C": "O at 1.36, Sc at 2.17, Sc at 2.21, Sc at 2.36, Sc at 2.90 Å", "new_bonds_between_anions": ["O52–C105 at 1.36 Å"], "atoms_with_most_spin": [{"atom": "C105", "spin": 0.55}, {"atom": "O52", "spin": 0.17, "from_the_added_atom_angstrom": 1.4, "bonds": "C at 1.36, Sc at 2.19, Sc at 2.28, Sc at 2.33 Å"}], "other_minima": [{"uncorrected_energy_over_this_in_hse06_ev": 1.27, "unpaired_electrons": 1}], "unpaired_electrons_tried_in_either_method": [1, 3], "starts": {"HSE06": 2, "r²SCAN": 17}, "largest_force_ev_per_angstrom": 0.03, "relaxed_positions_of_atoms_that_moved_over_0.15_angstrom": {"O2": [5.78, 6.56, 5.57], "O3": [0.36, 7.04, 4.4], "O7": [0.42, 4.2, 4.43], "O9": [9.68, 1.45, 1.72], "O15": [4.06, 0.83, 4.08], "O16": [9.92, 4.44, 2.07], "O18": [7.26, 3.87, 0.57], "O21": [2.96, 6.56, 3.7], "O24": [3.84, 6.8, 0.44], "O28": [1.42, 6.79, 1.57], "O31": [5.6, 7.04, 2.9], "O32": [5.84, 3.82, 5.58], "O34": [6.57, 1.15, 1.32], "O36": [5.07, 9.79, 1.79], "O37": [3.98, 4.08, 0.39], "O38": [10.56, 11.43, 8.18], "O39": [10.42, 1.82, 4.33], "O41": [4.31, 4.16, 2.99], "O43": [3.97, 1.58, 12.04], "O44": [5.62, 9.07, 10.04], "O46": [8.92, 2.55, 9.6], "O51": [1.55, 4.06, 1.47], "O52": [8.48, 4.28, 4.42], "O54": [6.39, 1.36, 9.46], "O56": [9.71, 6.89, 2.0], "O61": [8.92, 2.43, 6.55], "O62": [6.06, 2.36, 3.51], "Sc63": [11.06, 5.65, 11.65], "Sc70": [5.43, 7.94, 1.01], "Sc71": [7.35, 2.46, 5.21], "Sc72": [6.3, 10.98, 3.2], "Sc82": [5.18, 0.32, -0.02], "Sc83": [5.66, 5.27, 4.04], "Sc87": [1.78, 5.53, 5.01], "Sc89": [9.93, 5.77, 3.75], "Sc90": [8.06, 1.33, 8.12], "Sc94": [8.13, 2.0, 0.54], "Sc96": [8.21, 5.55, 1.37], "Sc97": [5.39, 3.02, 1.6], "Sc99": [3.11, 5.44, 1.87], "Sc101": [2.38, 2.52, 11.14], "C105": [7.8, 5.19, 3.66]}}, {"charge": "0", "unpaired_electrons": 0, "carriers": "on or beside the defect", "lowest_of_the_charges_tried_at_fermi_levels": "above 3.10 eV and below 3.31 eV", "formation_energy_in_r2scan_ev": 8.74, "bonds_of_the_added_C": "O at 1.50, Sc at 2.13, Sc at 2.17, Sc at 2.17, Sc at 2.24 Å", "new_bonds_between_anions": ["O31–C105 at 1.50 Å"], "other_minima": [{"uncorrected_energy_over_this_in_hse06_ev": 0.92, "unpaired_electrons": 2}], "unpaired_electrons_tried_in_either_method": [0, 2], "starts": {"HSE06": 3, "r²SCAN": 21}, "largest_force_ev_per_angstrom": 0.028, "relaxed_positions_of_atoms_that_moved_over_0.15_angstrom": {"O1": [4.04, 3.73, 8.12], "O2": [5.75, 6.37, 5.6], "O7": [-0.01, 4.3, 4.31], "O10": [8.02, -0.61, 8.06], "O12": [7.99, 9.66, 2.65], "O16": [9.52, 4.12, 1.89], "O24": [3.95, 6.98, 0.66], "O28": [1.48, 6.77, 1.53], "O29": [8.21, 8.45, 5.65], "O31": [6.02, 7.01, 2.92], "O32": [5.63, 3.71, 5.73], "O37": [3.83, 4.16, 0.36], "O40": [2.74, 4.0, 5.08], "O41": [4.61, 4.44, 2.92], "O51": [1.47, 4.01, 1.66], "O52": [8.2, 4.21, 4.76], "O59": [5.65, 9.28, 4.85], "Sc63": [11.09, 5.6, 11.68], "Sc64": [3.09, 4.97, 9.49], "Sc66": [5.21, 5.11, 7.17], "Sc71": [7.31, 2.42, 5.36], "Sc72": [6.4, 11.27, 3.06], "Sc76": [4.32, 7.72, 4.71], "Sc83": [6.26, 4.98, 4.14], "Sc85": [4.25, 2.81, 4.56], "Sc87": [1.49, 5.52, 4.87], "Sc89": [9.32, 5.73, 3.8], "Sc95": [6.62, -0.71, 6.47], "Sc98": [2.34, 3.39, 6.95], "Sc99": [3.18, 5.51, 1.92], "Sc102": [7.21, 8.4, 3.97], "C105": [7.41, 6.48, 3.09]}}, {"charge": "−1", "unpaired_electrons": 1, "carriers": "on or beside the defect", "formation_energy_in_r2scan_ev": 11.23, "correction_included_in_hse06_ev": 0.09, "bonds_of_the_added_C": "Sc at 2.09, Sc at 2.11, Sc at 2.17, Sc at 2.18 Å", "atoms_with_most_spin": [{"atom": "C105", "spin": 0.69}, {"atom": "Sc89", "spin": 0.12, "from_the_added_atom_angstrom": 2.1, "bonds": "O at 2.06, C at 2.09, O at 2.21, O at 2.24, O at 2.33, O at 2.36, O at 2.43 Å"}], "unpaired_electrons_tried_in_either_method": [1], "starts": {"HSE06": 1, "r²SCAN": 17}, "largest_force_ev_per_angstrom": 0.013, "relaxed_positions_of_atoms_that_moved_over_0.15_angstrom": {"O40": [3.0, 4.2, 5.36], "O56": [10.03, 6.65, 1.79], "O57": [9.09, 9.39, 10.54], "O59": [5.65, 9.36, 4.83], "Sc75": [9.09, 8.48, 1.5], "Sc102": [7.03, 8.16, 3.94], "C105": [7.7, 6.34, 3.09]}}, {"charge": "−2", "unpaired_electrons": 0, "lowest_of_the_charges_tried_at_fermi_levels": "above 3.31 eV", "formation_energy_in_r2scan_ev": 13.54, "correction_included_in_hse06_ev": 0.37, "bonds_of_the_added_C": "Sc at 2.04, Sc at 2.07, Sc at 2.08, Sc at 2.10 Å", "unpaired_electrons_tried_in_either_method": [0], "starts": {"HSE06": 2, "r²SCAN": 8}, "largest_force_ev_per_angstrom": 0.031, "relaxed_positions_of_atoms_that_moved_over_0.15_angstrom": {"O31": [5.09, 7.41, 2.81], "O50": [9.62, 5.46, 10.28], "O56": [10.05, 6.65, 1.78], "O57": [9.08, 9.38, 10.54], "O59": [5.64, 9.36, 4.81], "Sc75": [9.06, 8.45, 1.51], "C105": [7.74, 6.31, 3.11]}}]}